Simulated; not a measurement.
{"property": "capture of carriers at a defect's level", "host": "silicon", "formula": "Si", "space_group": "Fd-3m", "defect": "an interstitial Ti", "symbol": "Ti_i", "level": "(+1/0)", "series": ["Capture at the levels of Ti_i in silicon", "Capture at the (+1/0) level of Ti_i in silicon, alone and with a neighbouring defect", "Capture at the (+1/0) level of interstitials in silicon", "Capture at the (+1/0) level of interstitial Ti, in several hosts"], "method": "Every value is calculated by DFT, and not measured, in our plane-wave PAW DFT code. Each is under its method's name: the screened hybrid HSE06; DD-r²SCAN, which is r²SCAN with a share of 1/ε∞ = 0.089 of unscreened exact exchange; the middle-range hybrid HISS; or plain r²SCAN, whose gap is too narrow. The cell has 216 sites, on r²SCAN's lattice, with a shifted 2×2×2 k-mesh and smooth cutoffs centred on 330 eV (HSE06 and HISS) and 360 eV (DD-r²SCAN and r²SCAN). Each charge's start came from a search of many sites, shapes and spins in r²SCAN and HSE06. HSE06 relaxed those starts. To find two states that a downhill path joins, one charge's structure is then given the other charge and relaxed. Each method relaxed both states at those spins, and followed each along the line through the minima, with closed shells kept unpolarised. Lower electronic states were searched for at both minima's structures, and not at the other points. The points take a looser SCF tolerance than the default, which moved a test's energy by under 0.2 meV. Where the carrier leaves its orbital on the defect, the difference of the two curves is extended as a straight line. Levels have Kumagai and Oba's correction (Phys. Rev. B 89, 195205), and count from that method's own band edges. Cross-sections follow Alkauskas, Yan and Van de Walle (Phys. Rev. B 90, 075202), on each method's anharmonic curves. All take HSE06's electron–phonon coupling with the bands within 26 meV of the edge, uncorrected for the cell's charge, and a point charge's Sommerfeld factor at HSE06's harmonic mean mass. That analysis is by our own code. There is no spin–orbit coupling, dispersion term, vibrational entropy or narrowing of the gap by vibrations.", "lab_check": {"result": "This kind missed most of the marks that were set before it was compared with measurements. Only its levels passed. The figures are HSE06's, mostly for Si, Ge and GaN, and no gate oxide or silicon nitride was checked.", "levels": "Passed in HSE06 and DD-r²SCAN, and missed in the other two. 55 of 57 were found, and missed by 0.13 eV on average (10% of the gap), and by up to 0.67. DD-r²SCAN's missed by 0.13, HISS's by 0.18 and r²SCAN's by 0.28. Differences within a host missed by 0.14 eV, which is 90% of their mean size, though those over 0.2 eV had the right sign in 93% of pairs. The only three in oxides (Ga₂O₃ and ZnO) were all about 0.4 eV too shallow (34 to 71% of their depth). HSE06's gaps of GaN and AlN are 8% too narrow, and the other hybrids' 5 to 16% too wide. Oxides' gaps may be further off.", "relaxation_energies": "Missed. 20 were too large by 0.17 eV on average (53% of the measured mean), as an offset and not a factor, and the other hybrids' were larger still. In GaN about 0.07 eV of that comes from how the measured ones are defined. Changes within a host were good to 28%, and those over 0.1 eV had the right sign in 96% of pairs. Ten phonon energies were 37% too low, largely as they leave out the ions beyond the cell.", "light": "Missed. All 16 energies were too low, by 0.45 eV on average (17%; DD-r²SCAN's missed by 12% and HISS's by 11%) and by up to 1.3 in ZnO, though changes over 0.2 eV within a host all had the right sign. Ten widths in GaN were within 11% on average, but their order was unreliable.", "cross_sections": "Missed badly. 30 of 44 got a value. The 16 that release under three times their relaxation energy were off by a median factor of 10, and by up to 10⁵. The other 14 were off by a median factor of about 6,000, and by up to 10¹⁰ or more, nearly all too low, as were all 7 at attractive centres.", "barriers": "Missed. The cross-sections' own had a value for only 11, which missed by 0.02 eV on average, or as much as their size. Of the 16 classical barriers on the curves, 8 were under 0.1 eV, and the rest were 0.12 to 2.3 eV. So a high barrier or a small cross-section here doesn't show that the real capture is slow."}, "known_error": "A random sample, of 69 levels of 25 defects, was repeated in HSE06 in a cell about twice as large, at one k-point. In gaps over 2 eV the levels moved by 0.3% of the gap on average, the relaxation energies by 1.5% of their mean and the barriers by 5% of theirs. In narrower gaps those were 1.3%, 7% and 27%, the last mostly in a few cases. Cross-sections typically moved under twofold, but at worst by over 10⁵ (in Ge). By the later, fuller set of those repeats, about one in nine distances between the minima, and one in seven Huang–Rhys factors, moved by 10% or more. Searching 26 crossings in all coordinates changed their barriers by about 20% of their mean, and lowered 5 by over 0.1 eV. In a small cell, VASP's HSE06 repeated 172 sums of the two relaxation energies to 0.3% of their mean in the wider gaps, and to 0.5% in the narrower. In one more it ended in another electronic state, and was 55% higher. A barrier that rests on an extended curve is rough. Searching 47 defects again, with three times the random moves, found a state that was over 0.1 eV lower at 5 of their 154 stable charges (3%), all in oxides.", "definitions": "Q is the mass-weighted distance along the straight line from the higher charge's minimum (x = 0) to the lower's (x = 1). A charge's relaxation energy is its energy at the other's structure above its own minimum. Its phonon energy is from the cell's curvature along Q about that minimum, and its Huang–Rhys factor counts the phonons in its relaxation. A barrier on the curves is the least classical energy at which the two states meet, with the carrier at its band's edge. Tunnelling or a crossing off the line can make a real activation energy far lower, and a repulsive centre's field adds to it. Marcus's is (released − λ)²/4λ, for the mean relaxation energy λ, where the two are within twofold. A capture is inverted if it releases more than the final charge's relaxation energy. Light's energies are vertical ones, between the level and that band's edge. They're given where they lie in the gap and both charges keep the carrier on the defect, and don't show that it glows. A width is at half height, for a Gaussian. It takes one vibration along the line for all those in the cell, and so is narrower than they would give wherever soft and stiff ones both take part. A cross-section is for direct capture by many phonons alone, into one final structure, and is the coefficient over √(3kT/m), with the density-of-states mass. It leaves out capture through excited or hydrogen-like states, other vibrations, Auger capture and light, so a real one can be far larger. The carrier is taken to be in its band, though many oxides trap holes by themselves. A host's atom between the sites, with an empty site beside it, has sometimes just swung aside by about 1 Å, with its bonds whole. A small v is a vacancy.", "notes_with_values_in_HSE06_unless_they_name_another_method": ["Some of these results are doubtful; see the notes after them."], "band_gap_eV": {"HSE06": 1.14, "DD-r²SCAN": 1.15, "HISS": 1.42, "r²SCAN": 0.77}, "level_above_valence_band_eV": {"HSE06": 1.06, "DD-r²SCAN": 1.01, "HISS": 1.4, "r²SCAN": 0.69}, "distance_between_the_minima_u½Å": {"HSE06": 0.68, "DD-r²SCAN": 0.66, "HISS": 0.51, "r²SCAN": 0.59}, "longest_move_of_an_atom_Å": {"HSE06": 0.04, "DD-r²SCAN": 0.03, "HISS": 0.03, "r²SCAN": 0.03}, "states": [{"charge": 1, "net_spin_μB": 3, "structure_in_HSE06": "One Ti lies between the sites, with 10 Si at 2.47 to 2.77 Å.", "relaxation_energy_eV": {"HSE06": 0.05, "DD-r²SCAN": 0.05, "HISS": 0.03, "r²SCAN": 0.04}, "phonon_energy_meV": {"HSE06": 29, "DD-r²SCAN": 29, "HISS": 31, "r²SCAN": 29}, "Huang_Rhys_factor": {"HSE06": 1.6, "DD-r²SCAN": 1.5, "HISS": 0.97, "r²SCAN": 1.2}}, {"charge": 0, "net_spin_μB": 2, "structure_in_HSE06": "One Ti lies between the sites, with 10 Si at 2.42 to 2.78 Å.", "relaxation_energy_eV": {"HSE06": 0.04, "DD-r²SCAN": 0.04, "HISS": 0.02, "r²SCAN": 0.03}, "phonon_energy_meV": {"HSE06": 27, "DD-r²SCAN": 28, "HISS": 27, "r²SCAN": 27}, "Huang_Rhys_factor": {"HSE06": 1.4, "DD-r²SCAN": 1.4, "HISS": 0.79, "r²SCAN": 1.1}}], "electron_capture": {"reaction": "Ti_i(+1) + e⁻ → Ti_i(0)", "centre": "attractive", "energy_released_eV": {"HSE06": 0.08, "DD-r²SCAN": 0.14, "HISS": 0.02, "r²SCAN": 0.08}, "barrier_rests_on_an_extended_curve_in": "HSE06, DD-r²SCAN and r²SCAN", "barrier_on_the_curves_eV": {"HSE06": 0.01, "DD-r²SCAN": 0.08, "HISS": 0.0, "r²SCAN": 0.02}, "Marcus's_barrier_eV": {"HSE06": 0.01, "DD-r²SCAN": 0.06, "HISS": 0.0, "r²SCAN": 0.02}, "emitted_light_eV": {"DD-r²SCAN": 0.1, "r²SCAN": 0.05}, "its_width_at_0_K_eV": {"DD-r²SCAN": 0.07}, "absorbed_light_that_frees_the_carrier_eV": {"HSE06": 0.13, "DD-r²SCAN": 0.19, "r²SCAN": 0.12}, "no_cross_section": "No usable electron–phonon coupling was obtained."}, "hole_capture": {"reaction": "Ti_i(0) + h⁺ → Ti_i(+1)", "centre": "neutral", "energy_released_eV": {"HSE06": 1.06, "DD-r²SCAN": 1.01, "HISS": 1.4, "r²SCAN": 0.69}, "barrier_rests_on_an_extended_curve_in": "HISS", "barrier_on_the_curves_eV": {"HSE06": "over 2.5", "DD-r²SCAN": "over 2.5", "HISS": "over 2.5", "r²SCAN": 1.97}, "Marcus's_barrier_eV": {"HSE06": "over 2.5", "DD-r²SCAN": "over 2.5", "HISS": "over 2.5", "r²SCAN": "over 2.5"}, "emitted_light_eV": {"HSE06": 1.01, "DD-r²SCAN": 0.96, "HISS": 1.37, "r²SCAN": 0.66}, "its_width_at_0_K_eV": {"HSE06": 0.09, "DD-r²SCAN": 0.09, "HISS": 0.08, "r²SCAN": 0.08}, "absorbed_light_that_frees_the_carrier_eV": {"HSE06": 1.1, "DD-r²SCAN": 1.04, "r²SCAN": 0.72}, "doubts_on_the_cross_section": "In HSE06 the capture releases over three times its relaxation energy, where one vibration gives far too little, and other routes usually take over.", "direct_multiphonon_cross_section_at_300_K_cm²": {"HSE06": "under 1e-24", "DD-r²SCAN": "under 1e-24", "HISS": "under 1e-24", "r²SCAN": "under 1e-24"}, "in_HSE06": {"coupling_eV_per_u½Å": 0.0086, "coupling_taken_at": "Ti_i(0)", "Sommerfeld_factor_at_300_K": 1.0}}, "agreement_between_methods": {"the_level_lies": {"in the gap's upper half": "HSE06, DD-r²SCAN, HISS and r²SCAN"}, "the_lower_barrier_on_the_curves_is": {"the electron's": "HSE06, DD-r²SCAN, HISS and r²SCAN"}, "the_electron's_capture_is": {"inverted": "HSE06, DD-r²SCAN and r²SCAN", "not inverted": "HISS"}, "the_hole's_capture_is": {"inverted": "HSE06, DD-r²SCAN, HISS and r²SCAN"}, "range_of_λ_among_the_hybrids_as_percent_of_its_mean": 47}, "atoms_in_HSE06": {"orbital_that_takes_the_carrier": "By Löwdin's projections at x = 0.5 and one k-point, which can make like atoms differ, it has 22% on Ti1 (mostly d), 6% on Si7 (mostly p), 6% on Si5 (mostly p) and 6% on Si10 (mostly p), and 14% on the half of the atoms that is furthest from the defect.", "bonds_and_near_distances_that_change_most_Å_from_+1_to_0": ["Si3–Ti1 2.472 → 2.422", "Si4–Si5 2.423 → 2.391", "Si1–Si7 2.423 → 2.391", "Si2–Si10 2.423 → 2.392", "Si8–Ti1 2.768 → 2.744", "Si6–Ti1 2.768 → 2.744"], "columns": "atom | place at x = 0, in Å from the defect's middle | move to x = 1, in Å | moments at x = 0 and 1, in μB", "nearest_atoms": ["Ti1 | 0.00 0.00 0.00 | 0.01 0.01 0.01 | 1.52 1.18", "Si1 | 1.43 -1.43 -1.43 | 0.02 0.01 0.01 | 0.08 0.06", "Si2 | -1.43 1.43 -1.43 | 0.01 0.02 0.01 | 0.08 0.06", "Si3 | 1.43 1.43 1.43 | -0.02 -0.02 -0.02 | 0.08 0.05", "Si4 | -1.43 -1.43 1.43 | 0.01 0.01 0.02 | 0.08 0.06", "Si5 | 0.00 0.00 2.77 | -0.01 -0.01 0.02 | 0.10 0.06", "Si6 | 0.00 0.00 -2.77 | -0.01 -0.01 0.03 | 0.10 0.08", "Si7 | 2.77 0.00 0.00 | 0.02 -0.01 -0.01 | 0.10 0.06", "Si8 | 0.00 -2.77 0.00 | -0.01 0.03 -0.01 | 0.10 0.08", "Si9 | -2.77 0.00 0.00 | 0.03 -0.01 -0.01 | 0.10 0.08", "Si10 | 0.00 2.77 0.00 | -0.01 0.02 -0.01 | 0.10 0.06", "Si11 | 2.77 2.77 2.77 | -0.02 -0.02 -0.02 | 0.01 0.01"]}, "curves_in_HSE06": {"columns": "x | Q in u½Å | the cell's energy in eV above its own minimum, of Ti_i(+1) | of Ti_i(0). Brackets mark a point that the curve leaves out, as one charge's electrons are changing their state there or before it, and a dash one that wasn't obtained.", "points": ["-8.30 | -5.61 | 2.576 | –", "-5.88 | -3.98 | 1.376 | –", "-3.72 | -2.51 | 0.580 | –", "-1.73 | -1.17 | 0.133 | (0.162)", "0.00 | 0.00 | 0.000 | 0.038", "0.25 | 0.17 | 0.003 | 0.022", "0.50 | 0.34 | 0.012 | 0.010", "0.75 | 0.51 | 0.026 | 0.002", "1.00 | 0.68 | 0.047 | 0.000", "2.87 | 1.94 | 0.407 | 0.159", "4.58 | 3.10 | 1.080 | 0.624", "6.24 | 4.22 | 2.088 | 1.420", "7.93 | 5.36 | 3.508 | 2.621"]}, "host_crystal": {"primitive_cell_Å": ["0.0000 2.7221 -2.7221", "-2.7221 -2.7221 0.0000", "0.0000 2.7221 2.7221"], "supercell_matrix": [[-3, -6, -3], [-3, 0, 3], [-3, 0, -3]], "nearest_image_Å": 16.3, "means_over_directions_in_HSE06": {"optical_permittivity": 11.22, "static_permittivity": 11.2}, "masses_of_one_band_and_valley_in_HSE06": {"electron": {"density_of_states": 0.32, "harmonic_mean": 0.26}, "hole": {"density_of_states": 0.57, "harmonic_mean": 0.22}}}, "notes_on_the_results": {"notes_with_values_in_HSE06_unless_they_name_another_method": ["This level was among the lab check's worse misses: in HSE06 the hole's cross-section was at least 9 decades too small."]}, "run_times": ["HSE06 relaxation and search for lower electronic states in our DFT code (217 atoms): 34 s on one H100.", "HSE06 relaxation and search for lower electronic states in our DFT code, 2 runs (217 atoms): 45 to 51 s each on one H200.", "HSE06 in our DFT code: both charges' relaxations, the points of both curves, and the searches for lower electronic states (217 atoms): 470 s on one H100.", "HSE06 relaxation of the perfect supercell, and band edges in the primitive cell, in our DFT code (216 atoms): 14 s on one H100.", "HSE06 electron–phonon couplings with the band edges in our DFT code (217 atoms): 201 s on one H200.", "DD-r²SCAN in our DFT code: both charges' relaxations, the points of both curves, and the searches for lower electronic states (217 atoms): 581 s on one H200.", "DD-r²SCAN relaxation of the perfect supercell, and band edges in the primitive cell, in our DFT code (216 atoms): 19 s on one H200.", "HISS in our DFT code: both charges' relaxations, the points of both curves, and the searches for lower electronic states (217 atoms): 400 s on one H100.", "HISS relaxation of the perfect supercell, and band edges in the primitive cell, in our DFT code (216 atoms): 37 s on one H200.", "r²SCAN in our DFT code: both charges' relaxations, the points of both curves, and the searches for lower electronic states (217 atoms): 1,754 s on 32 vCPUs (AMD EPYC).", "r²SCAN relaxation of the perfect supercell, and band edges in the primitive cell, in our DFT code (216 atoms): 34 s on 32 vCPUs (AMD EPYC)."]}